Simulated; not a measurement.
{"formula": "Ca9CdO10", "space_group": "C2/m", "property": "point defect", "of": {"defect": "Li on Ca's site", "site": ["Ca", "2a", 0, 0, 0]}, "method": {"name": "HSE06 supercell at one k-point, with the atoms held where r²SCAN left them after a search in PBEsol, and corrected for its size", "program": "VASP 6.6.1, with our DFT code for the band gap and the permittivities, and pydefect 0.10.1 for the correction", "known_error": "Only two deep acceptors' levels were checked, which were 0.06 and 0.13 eV deeper than measured; it binds localised holes less deeply than our study in r²SCAN, by up to 2 eV in the widest gaps."}, "notes": ["Charges from +3 to −1 were calculated, in a supercell of 60 atoms whose images lie 9.6 Å apart. There, at one mean-value k-point, away from Γ, VASP relaxed 17 defect structures with PBEsol, and then, with r²SCAN, the best at each charge that the defect held. A relaxation stops, often at its first step in the second functional, once it is predicted to gain under 4 meV more in the first or 8 meV in the second, and that gain is counted. One that runs out of steps may have up to 50 meV left. The size correction (after Kumagai and Oba) uses a static permittivity of 14.3. Of three sites it is on the one that is lowest at a charge of −1, by 0.02 and 0.03 eV in PBEsol. Its other charges were started only there, and on another site its levels may differ. Of the five sites that Ca has, only three were calculated.", "This Li has no valence electron left to give once the defect's charge is −1, so at +1 the further holes are on the host's atoms. Only the nearest neighbours are listed, so longer bonds may be left out.", "The remaining notes are on the crystal's structure and ground state.", "The gap in r²SCAN is typically 20 to 30% too narrow, by our tests."], "caution": "Some of these results are doubtful; see the notes after them.", "structure": {"cell": {"a": 5.859, "b": 16.909, "c": 5.859, "beta": 109.48}, "sites": [["Ca", "2a", 0, 0, 0], ["Ca", "4g", 0, 0.2006, 0], ["Ca", "4g", 0, 0.4008, 0], ["Ca", "4h", 0, 0.0994, 0.5], ["Ca", "4h", 0, 0.301, 0.5], ["Cd", "2d", 0, 0.5, 0.5], ["O", "4i", 0.2477, 0, 0.7522], ["O", "8j", 0.2481, 0.1006, 0.248], ["O", "8j", 0.2501, 0.1998, 0.75]], "relaxed_in": "r²SCAN", "starting_structure": "a guess, made by putting other elements into another crystal's structure, and relaxing or resizing it with learned potentials"}, "values": {"host_band_gap_eV": 5.09, "stable_charges": [1, 0, -1], "further_charges_may_be_stable": true, "transition_levels": [{"charges": "+1/0", "above_valence_band_eV": 0.22, "below_conduction_band_eV": 4.87}, {"charges": "0/-1", "above_valence_band_eV": 0.66, "below_conduction_band_eV": 4.43}]}, "ground_state": {"method": "r²SCAN", "program": "our DFT code", "energy_above_hull_meV_per_atom": 0, "magnetic_order": "none"}, "notes_on_the_results": {"notes": ["VASP then ran HSE06 on three of the defect's structures and on the perfect cell, with the atoms held. Those are the states that were stable in r²SCAN or might become so, and the hybrid hasn't tested any other charge. The valence-band top is the perfect cell's highest level, moved by r²SCAN's step from its k-point to the true top, and the gap of 5.1 eV is HSE06's by our DFT code.", "As the Fermi level rises through the gap, the defect's charge goes from +1 to 0, then −1. (+1/0) lies 0.22 eV above the valence-band top and 4.87 eV below the conduction-band bottom. (0/−1) lies 0.66 eV above the valence-band top and 4.43 eV below the conduction-band bottom.", "Counting from the valence-band top, the study from r²SCAN's energies, in the same gap, has (0/−1) at 1.03 eV. That study's energy at a charge of 0 isn't plain r²SCAN's, whose self-interaction tends to spread a carrier. The trapped hole's energy is taken from its orbital, as calculated in the same structure without that carrier.", "At a charge of −1, it has 6 O at 2.37 to 2.47 Å, where Ca had 6 O at 2.38 Å. At a charge of 0, with one unpaired electron and 45% of the atoms' spin on one O, it has 5 O at 2.16 to 2.46 Å, where Ca had 6 O at 2.38 Å (of which 1 O is now 2.89 Å away), and lies 0.3 Å off the site. At a charge of +1, it has 5 O at 1.95 to 2.51 Å, where Ca had 6 O at 2.38 Å (of which 1 O is now 2.60 Å away), and lies 0.4 Å off the site, and 2 O atoms have moved 0.9 to 1.0 Å towards the defect's site, and two O have formed a bond of 1.55 Å.", "At a charge of +1, HSE06 leaves a force of 0.8 eV/Å, net of any in the perfect cell, on an atom, so that state might gain up to some tenths of an eV by relaxing. With self-interaction taken out, the study in r²SCAN traps a hole 1.03 eV from the valence-band top, at a charge of 0. Methods can differ by half an eV or more on such a carrier, even on one structure.", "No starting structure put a second hole into the first one's distortion, so a state with two may lie lower than any here, which would deepen its level or add one.", "In the study in r²SCAN, the last hole at a charge of +1 is bound hardly more deeply, if at all, than one that traps itself in the perfect crystal, which gains 0.51 eV with its self-interaction avoided. So it may belong or pass to the host, and that charge may not be stable. HSE06 often makes so wide a gap too narrow, by a few tenths of an eV or, in the widest, by over 2 eV, so levels may lie further from one edge or both than is given, and one just inside the true gap may be missed."]}, "run_times": {"this_property": ["Our DFT code, r²SCAN single point (20 atoms, 40 k-points): 22 s on 4 vCPUs (Intel Xeon).", "Our DFT code, HSE06 single point with band energies (20 atoms, 24 k-points, bands at 4 k-points): 3.2 min on 16 vCPUs (Intel Xeon).", "Our DFT code, r²SCAN single point with band energies (20 atoms, 75 k-points, bands at 4 k-points): 43 s on 4 vCPUs (Intel Xeon).", "Our DFT code, r²SCAN DFPT Γ-point phonons, permittivity and Born charges with their ground state (20 atoms, 40 k-points, further k-points of its own for the field's response): 29 s on 16 vCPUs (AMD EPYC).", "pydefect, finite-size charge corrections, 25 runs: 1 to 4 s each on 4 vCPUs (AMD EPYC), summing to 81 s.", "Its runs, timed or not, include those on the perfect crystal, and the semilocal search for the defect's structures."]}}